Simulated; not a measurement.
{"defect": "interstitial N", "place": "2.0 Å from the electrode's outer plane at interface 1", "stack": "amorphous SiO₂ between TiN(001) electrodes with 1.7 more O per nm²", "series": ["Interstitial N, in a stack of amorphous SiO₂ between TiN(001) electrodes with 1.7 more O per nm², by its depth", "Interstitials at interface 1, in a stack of amorphous SiO₂ between TiN(001) electrodes with 1.7 more O per nm², by the element", "Interstitial N at the interface, for amorphous SiO₂ between electrodes, by the electrode"], "model": "The clean cell has 266 atoms and an area of 116 Å², with sides of 10.8 and 10.8 Å. It repeats the electrode and the oxide with no vacuum, so it's a shorted capacitor with two interfaces, whose outer planes of metal are 20.8 Å apart. The electrode is 5 atomic planes of rock-salt TiN(001). It has r²SCAN's lattice. The oxide has 2 O atoms beyond its formula for each interface. The learned potential PET-MAD melted the oxide and cooled it over 19 ps to its bulk's density, with springs that kept the electrode whole, the silica fully bonded and the layers from mixing. r²SCAN took the lowest of 2 such stacks, tried 14 local disturbances on it (none of the last round lowered it by over 0.06 eV), and relaxed its atoms and period. It is one model, and a real interface has many structures. A barrier comes from a straight line through the oxide's inner potentials, extended towards the metal, though in a glass they can bend. ", "method": "Plane-wave PAW DFT, with waves that fade out about a cutoff of 510 eV and end at 561, a shifted 2×2×1 k-mesh and 0.2 eV of Gaussian smearing, extrapolated to none. The meta-GGA r²SCAN relaxed all the atoms. The screened hybrid HSE06, the meta-GGA LAK and the GGA PBEsol are single points on its structures. Each functional's last run had a search for lower electronic states, and a free spin unless a note says otherwise. A hybrid gives the oxide the widest gap of these, and is the least suited to the metal. The learned potential PET-MAD tried it in 14 voids of this region, and relaxed 29 more starts around the best. r²SCAN relaxed 6 of the resulting forms. Before r²SCAN's lowest form was chosen, another learned potential relaxed 64 distortions of the best so far, and r²SCAN relaxed 3 of the new forms that it gave. The lattice is the clean stack's. Every formation energy includes r²SCAN's step to a 4×4×1 mesh, which is −0.04 eV. The oxide's band edges are its bulk's in the same functional, lined up by the potential at its inner atoms. A glass's lie in the tails of its bands. The cell is neutral, so any charge on the defect comes from the electrodes, whose Fermi level sets it. Every value is for this cell's 8.6 × 10¹³ defects per cm², with no correction to a lone defect. Inside the oxide that density favours smaller charges, lowers a positive defect's levels and raises a negative one's. No value has vibrations or temperature.", "known_errors": "Against 10 measured barriers for electrons, in stacks with stoichiometric interfaces, HSE06 was 1.34 eV off on average (42% of their size), mostly too low. That failed our check, as it did no better between like cases than predicting no change. Against 8 measured barriers for electrons, in stacks with oxidised interfaces, HSE06 was 0.80 eV off on average (25% of their size), mostly too low. That failed our check, as it did no better between like cases than predicting no change. A defect's shift of the barrier had the measured sign in 9 of 9 cases in HSE06, as a median over sites, though 7 of those medians were under 0.1 eV. No formation energy or size of a shift was checked. Where this model's barriers differ from a real gate's, a defect inside the oxide can take another charge there, and its energy differs by about its charge times that. In r²SCAN, doubling the cell's area (at one k-point) lowered the formation energies of charged defects inside the oxide by 0.07 to 0.21 eV in HfO₂ (four cases, averaging 3.5% of their mean size) and by 0.4 to 0.5 eV in SiO₂ (three, 23%). It moved two in amorphous Al₂O₃ by −0.1 and +0.7 eV, the second of which had rebuilt the small cell's glass, and two at an interface by up to 0.06 eV. A harder search, from other random starts, agreed within 0.02 eV in 22 of 23 sampled cases, and lowered one O vacancy in a glass by 1.4 eV (23%). Both used only PET-MAD. Further starts from another learned potential lowered 5 of 50 cases by over 0.1 eV, by a median of 0.4 eV (19%) and up to 4.8, and the method says whether this case had those. No search annealed, so a lower form can still be missed, above all in a glass.", "notes": ["The barrier's shift is this form's, and not the defect's in general. In r²SCAN another form is 0.08 eV higher, and at this cell's density shifts it by +0.44 eV instead of +0.25."], "conventions": "A formation energy exchanges atoms with N₂ molecules. Edges and peaks count from the Fermi level, and the near atoms' places from the defect, with z rising through the oxide from interface 1 to 2. The barrier runs from the Fermi level to the oxide's conduction edge. The bands' shift fades towards a far electrode because the two are shorted. The barrier's shift follows that of the bands back to the nearer interface, and a positive one raises the electrode's effective work function. A peak is one in the density of Kohn–Sham states on the oxide's atoms near the defect, between −5 and +2.8 eV, and isn't a charge transition level. An orbital of both spins that lay wholly on those atoms would count as two states.", "formation_energy_eV": {"HSE06": 0.3, "LAK": -0.09, "r²SCAN": 0.15, "PBEsol": 0.59}, "electron_barrier_of_the_clean_interface_eV": {"HSE06": 2.65, "LAK": 2.2, "r²SCAN": 2.47, "PBEsol": 2.19}, "shift_of_that_barrier_eV": {"HSE06": 0.26, "LAK": 0.25, "r²SCAN": 0.25, "PBEsol": 0.22}, "agreement_of_the_functionals": {"formation_energy": "opposite signs, with a spread of 0.68 eV, or 241% of its mean size", "shift_of_the_barrier": "the same sign in all, with a spread of 0.04 eV, or 16% of its mean size"}, "relaxed_structure": {"r²SCAN": {"bonds_angstrom": {"N267": {"Si259": 1.67, "Ti124": 1.75}}, "broken_bonds_angstrom": {"N112–Si259": 2.71}, "largest_move_of_a_host_atom_angstrom": {"within 5 Å": 0.66, "beyond": 0.31}, "near_atoms_angstrom": {"N267": [0.0, 0.0, 0.0], "Si259": [1.59, -0.07, 0.51], "Ti124": [-0.59, 0.03, -1.65], "N112": [1.44, 0.45, -2.15], "O236": [2.0, -1.7, 0.24], "O142": [1.69, 0.61, 1.99], "O208": [1.02, 2.58, 0.34], "N120": [-0.22, -2.07, -2.1], "N113": [-1.07, 2.14, -2.0], "O241": [3.12, 0.61, -0.01], "Ti117": [0.94, 2.61, -1.56], "Ti123": [1.81, -1.73, -2.11], "Si239": [1.52, 2.24, 1.86], "O207": [-2.11, -2.6, -0.12], "N121": [-2.75, -0.35, -2.01], "Ti128": [-2.34, -2.4, -1.97], "Ti116": [3.42, 0.83, -2.14]}}}, "other_minima_without_the_electronic_search": {"r²SCAN": [{"eV_higher": 0.08, "bonded_to": "one Si and one Ti"}, {"eV_higher": 0.43, "bonded_to": "two Ti, one N and one Si"}, {"eV_higher": 0.49, "bonded_to": "two Ti, one N and one Si"}, {"eV_higher": 1.14, "bonded_to": "two Ti and one N"}, {"eV_higher": 1.37, "bonded_to": "two Ti and one N"}]}, "electrons": {"HSE06": {"oxide_edges_nearest_the_defect_in_the_clean_stack_eV": {"valence": -4.82, "conduction": 2.65}, "those_edges_as_the_layer_of_defects_shifts_them_eV": {"valence": -4.66, "conduction": 2.82}, "peaks_that_it_adds_in_that_gap": [{"eV": -2.63, "state": "filled", "states_on_the_near_atoms": 2.3, "mostly_on": ["N267"]}], "bader_electrons_gained_by_the_electrode": -1.58, "bader_charges": {"N267": -1.67, "Si259": 3.23, "Ti124": 2.04}, "their_changes_from_the_clean_stack": {"Si259": -0.02, "Ti124": 0.13}, "spin_on_the_near_atoms_muB": 0.04, "shift_of_the_oxide's_bands_eV_by_distance_from_that_interface": {"4 Å": 0.15, "8 Å": 0.16, "11 Å": 0.1, "14 Å": 0.07, "17 Å": 0.02}}, "LAK": {"oxide_edges_nearest_the_defect_in_the_clean_stack_eV": {"valence": -4.02, "conduction": 2.2}, "those_edges_as_the_layer_of_defects_shifts_them_eV": {"valence": -3.86, "conduction": 2.36}, "peaks_that_it_adds_in_that_gap": [{"eV": -2.09, "state": "filled", "states_on_the_near_atoms": 2.3, "mostly_on": ["N267"]}], "bader_electrons_gained_by_the_electrode": -1.6, "bader_charges": {"N267": -1.7, "Si259": 3.29, "Ti124": 2.04}, "their_changes_from_the_clean_stack": {"Si259": -0.03, "Ti124": 0.11}, "spin_on_the_near_atoms_muB": 0.0, "shift_of_the_oxide's_bands_eV_by_distance_from_that_interface": {"4 Å": 0.14, "8 Å": 0.15, "11 Å": 0.1, "14 Å": 0.06, "17 Å": 0.01}}, "r²SCAN": {"oxide_edges_nearest_the_defect_in_the_clean_stack_eV": {"valence": -3.89, "conduction": 2.47}, "those_edges_as_the_layer_of_defects_shifts_them_eV": {"valence": -3.74, "conduction": 2.62}, "peaks_that_it_adds_in_that_gap": [{"eV": -1.99, "state": "filled", "states_on_the_near_atoms": 2.3, "mostly_on": ["N267"]}, {"eV": 2.37, "state": "empty", "states_on_the_near_atoms": 0.5, "mostly_on": ["N267", "Si259", "O208"]}], "bader_electrons_gained_by_the_electrode": -1.56, "bader_charges": {"N267": -1.66, "Si259": 3.25, "Ti124": 1.99}, "their_changes_from_the_clean_stack": {"Si259": -0.03, "Ti124": 0.12}, "spin_on_the_near_atoms_muB": 0.0, "shift_of_the_oxide's_bands_eV_by_distance_from_that_interface": {"4 Å": 0.14, "8 Å": 0.15, "11 Å": 0.09, "14 Å": 0.06, "17 Å": 0.01}}, "PBEsol": {"oxide_edges_nearest_the_defect_in_the_clean_stack_eV": {"valence": -3.44, "conduction": 2.19}, "those_edges_as_the_layer_of_defects_shifts_them_eV": {"valence": -3.31, "conduction": 2.32}, "peaks_that_it_adds_in_that_gap": [{"eV": -1.75, "state": "filled", "states_on_the_near_atoms": 2.3, "mostly_on": ["N267"]}], "bader_electrons_gained_by_the_electrode": -1.47, "bader_charges": {"N267": -1.58, "Si259": 3.15, "Ti124": 1.88}, "their_changes_from_the_clean_stack": {"Si259": -0.03, "Ti124": 0.11}, "spin_on_the_near_atoms_muB": 0.0, "shift_of_the_oxide's_bands_eV_by_distance_from_that_interface": {"4 Å": 0.13, "8 Å": 0.13, "11 Å": 0.08, "14 Å": 0.05, "17 Å": 0.01}}}, "run_times": ["survey of an interstitial's places with the learned potential PET-MAD (267 atoms): 82 s on 16 vCPUs (Intel Xeon).", "search of the defect's forms with the learned potential PET-MAD (267 atoms): 365 s on 16 vCPUs (AMD EPYC).", "relaxation with r²SCAN, 10 runs (266 to 267 atoms): 79 to 642 s each on 16 vCPUs (AMD EPYC, AMD EPYC 9755, Intel Xeon, Intel Xeon 6975P-C, Intel Xeon Platinum 8488C).", "single point with r²SCAN, 4 runs (266 to 267 atoms): 369 to 2,200 s each on 16 vCPUs (AMD EPYC, AMD EPYC 9755, Intel Xeon).", "relaxations with a learned potential, and not DFT (267 atoms): 12 s on one shared H100.", "relaxation with r²SCAN (266 atoms): 15 s on one H100.", "single point with HSE06 (266 atoms): 231 s on one H200.", "single point with HSE06 (267 atoms): 321 s on one H100.", "single point with LAK, 2 runs (266 to 267 atoms): 733 to 2,159 s each on 16 vCPUs (AMD EPYC, Intel Xeon 6975P-C).", "single point with PBEsol, 2 runs (266 to 267 atoms): 420 to 894 s each on 16 vCPUs (AMD EPYC)."]}